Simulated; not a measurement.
{"formula": "Bi3O2(PO4)2", "space_group": "P-1", "property": "effective masses", "method": {"name": "r²SCAN without spin–orbit coupling or phonons, as the bare bands' conductivity masses, averaged over each edge's carriers at 300 K", "program": "The DFT code and BoltzTraP2 26.3.1"}, "notes": ["A carrier's mass is the harmonic mean over directions.", "The distance to the next band is the least at one k-point, among the states within 0.1 eV of the edge.", "The moments are held in their order, which a real crystal may have lost at 300 K. Another order, even of nearly the same energy, can halve or double a heavy mass.", "The remaining notes are on the crystal's structure and ground state.", "r²SCAN can choose the wrong magnetic order, or give one to a crystal that really has none."], "caution": "Some of these results are doubtful; see the notes after them.", "structure": {"cell": {"a": 6.863, "b": 7.075, "c": 9.209, "alpha": 111.94, "beta": 106.88, "gamma": 90.74}, "sites": [["Bi", "2i", 0.1959, 0.3282, 0.4036], ["Bi", "2i", 0.2293, 0.105, 0.977], ["Bi", "2i", 0.2745, 0.7271, 0.1978], ["P", "2i", 0.2313, 0.4663, 0.7944], ["P", "2i", 0.3154, 0.8647, 0.5991], ["O", "2i", 0.0697, 0.4855, 0.6448], ["O", "2i", 0.1004, 0.9618, 0.1248], ["O", "2i", 0.1224, 0.3389, 0.8597], ["O", "2i", 0.134, 0.8832, 0.6657], ["O", "2i", 0.2134, 0.3831, 0.184], ["O", "2i", 0.2708, 0.9312, 0.4514], ["O", "2i", 0.3256, 0.6755, 0.9392], ["O", "2i", 0.3771, 0.6467, 0.5396], ["O", "2i", 0.3928, 0.3568, 0.7221], ["O", "2i", 0.504, -0.002, 0.746]], "relaxed_in": "r²SCAN", "starting_structure": "a calculated one from the Materials Project"}, "values": {"electron_mass_mₑ": 6.6, "electron_masses_by_direction_mₑ": {"at 10° from [101]": 4.1, "at 22° from the normal to the ac plane": 5.8, "at 11° from [1−1−1]": 26}, "electron_density_of_states_mass_mₑ": 6.4, "effective_density_of_conduction_states_at_300_K_per_cm3": 4.1e+20, "distance_to_the_next_conduction_band_of_its_spin_eV": 0.01, "hole_mass_mₑ": 13, "hole_masses_by_direction_mₑ": {"at 17° from [1−10]": 9.7, "at 25° from the normal to the bc plane": 12, "at 7° from c": 20}, "hole_density_of_states_mass_mₑ": 12, "effective_density_of_valence_states_at_300_K_per_cm3": 1.1e+21, "distance_to_the_next_valence_band_of_its_spin_eV": 0.0}, "ground_state": {"method": "r²SCAN", "program": "dft", "energy_above_hull_meV_per_atom": 55, "magnetic_order": "antiferromagnetic"}, "notes_on_the_results": {"notes": ["The gap of these bands, 0.36 eV, is well under HSE06's, 1.06, so their edges may be other states than the real ones, or have other shapes.", "The magnetic cell is twice as large as the crystal's primitive cell. That folds the bands, so the next band can be the same one, brought from another wavevector.", "The remaining notes are on the crystal's structure and ground state.", "Learned potentials relaxed some other structures of this formula and put them higher, and DFT didn't calculate them, so one may still be lower.", "The ground state's band edges weren't searched for again with spin–orbit coupling, so its gap with that may be too wide.", "In r²SCAN, a gap as narrow as this crystal's is often half the real one, or less.", "By the formula's charges, its Bi has a partly filled s shell, so in the real crystal those ions may split into two valences, and have no moments. In our tests the lowest forms of BaBiO₃, SrBiO₃ and BiO₂ had two Bi sites and no moments."], "on_the_method": {"known_error": "We have no test on magnets or on bands as narrow as its electrons' and holes', whose masses depend strongly on the functional, and whose real carriers often hop as small polarons."}}, "run_times": {"this_property": ["r²SCAN single point with band energies, 8 runs (60 atoms, 60 k-points, spin-polarised): from 94 s (bands at 46 k-points) to 5.3 min (bands at 160 k-points) on 16 vCPUs (AMD EPYC), summing to 30 min.", "BoltzTraP2, band interpolation and Boltzmann transport (60 atoms, 20 bands, 512 irreducible k-points): 11 s on 4 vCPUs (AMD EPYC).", "Together these used 7.9 vCPU-hours."]}}